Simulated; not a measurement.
{"formula": "Zn5TeSe4", "space_group": "I-4m2", "property": "point defect", "of": {"defect": "Li on Zn's site", "site": ["Zn", "4e", 0, 0, 0.4033]}, "method": {"name": "DD-RSH-CAM supercell at one k-point, with the atoms held where r²SCAN left them after a search in PBEsol, and corrected for its size", "program": "VASP 6.6.1, with our DFT code for the band gap and the permittivities, and pydefect 0.10.1 for the correction", "known_error": "Four deep acceptors' levels were 0.4 to 1.2 eV deeper than measured."}, "notes": ["Only the nearest neighbours are listed, so longer bonds may be left out.", "A shallow level's depth isn't the hybrid's own, since the model takes its mass and permittivity from the study in r²SCAN.", "The remaining notes are on the crystal's structure and ground state.", "The gap in r²SCAN is typically 20 to 30% too narrow, by our tests.", "With spin–orbit coupling a gap in r²SCAN is usually too narrow, so it needn't be nearer the real one than the gap without."], "caution": "Some of these results are doubtful; see the notes after them.", "structure": {"cell": {"a": 4.078, "c": 28.681}, "sites": [["Zn", "2a", 0, 0, 0], ["Zn", "4e", 0, 0, 0.1937], ["Zn", "4e", 0, 0, 0.4033], ["Te", "2c", 0, 0.5, 0.25], ["Se", "4f", 0, 0.5, 0.0483], ["Se", "4f", 0, 0.5, 0.6451]], "relaxed_in": "r²SCAN", "starting_structure": "a calculated one from the Materials Project"}, "values": {"host_band_gap_eV": 2.61, "stable_charges": [0, -1], "transition_levels": [{"charges": "0/-1", "above_valence_band_eV": 0.09, "below_conduction_band_eV": 2.52, "kind": "shallow acceptor"}]}, "ground_state": {"method": "r²SCAN", "program": "our DFT code", "energy_above_hull_meV_per_atom": 15, "magnetic_order": "none"}, "notes_on_the_results": {"notes": ["Charges from +1 to −1 were calculated, in a supercell of 90 atoms whose images lie 12.2 Å apart. There, at one mean-value k-point, away from Γ, VASP relaxed eleven defect structures with PBEsol, and then, with r²SCAN, the best at each charge that the defect held. A relaxation stops, often at its first step in the second functional, once it is predicted to gain under 4 meV more in the first or 8 meV in the second, and that gain is counted. One that runs out of steps may have up to 50 meV left. The size correction (after Kumagai and Oba) uses a static permittivity of 9.7 to 9.8 by axis. Of three sites it is on the one that is lowest at a charge of −1, by 0.00 and 0.11 eV in PBEsol. Its other charges were started only there, and on another site its levels may differ.", "VASP then ran DD-RSH-CAM on three of the defect's structures and on the perfect cell, with the atoms held. Those are the states that were stable in r²SCAN or might become so, and the hybrid hasn't tested any other charge. The valence-band top is the perfect cell's highest level, moved by r²SCAN's step from its k-point to the true top, and the gap of 2.6 eV is DD-RSH-CAM's by our DFT code. These values leave out spin–orbit coupling, which narrows the ground state's gap by 0.21 eV. DD-RSH-CAM's share of exact exchange falls from 100% at short range to 15% at long range, which is the inverse of the crystal's electronic permittivity, and is half way between at 0.4 Å.", "As the Fermi level rises through the gap, the defect's charge goes from 0 to −1. (0/−1) is shallow: no deeper state of its hole was found, and a hydrogen-like model with a calculated band mass of 0.63 free-electron masses binds it by roughly 0.089 eV. No positive state was found to be stable in the gap (though the crossing (+1/−1) lies only 0.04 eV inside the valence band).", "Counting from the valence-band top, the study from r²SCAN's energies, in HSE06's gap of 2.1 eV, has (0/−1) shallow, about 0.089 eV from the valence-band top by a hydrogen-like model.", "At a charge of −1, it has 4 Se at 2.50 Å, where Zn had 4 Se at 2.47 Å.", "In DD-RSH-CAM some of the charge is in a band at a charge of 0, so that state is left out.", "These further numbers aren't settled. A state at a charge of 0 isn't counted, since some of the charge is in a band. If it is counted, then by DD-RSH-CAM's own states, at +1, 0 and −1, (0/−1) lies 0.24 eV above the valence-band top. The energy of so spread a hole depends on the cell. At its one k-point, the perfect crystal's highest filled level lies 0.17 eV below the valence-band top, and the hole gains up to 0.21 eV by exchange with itself."]}, "run_times": {"this_property": ["Our DFT code, r²SCAN DFPT permittivity and Born charges with their ground state (10 atoms, 81 k-points, 392-point k-mesh for the density and further k-points of its own for the field's response): 61 s on 16 vCPUs (AMD EPYC).", "Our DFT code, RPA@r²SCAN dielectric matrix at one q-point with its ground state (10 atoms, 9 k-points, 995 empty bands, 150 eV screening cutoff): 37 s on 16 vCPUs (AMD EPYC).", "Our DFT code, DD-RSH-CAM single point (10 atoms, 49 k-points): 28 s on 16 vCPUs (AMD EPYC 9R45).", "Our DFT code, r²SCAN single point (10 atoms, 49 k-points): 7 s on 4 vCPUs (Intel Xeon 6975P-C).", "Our DFT code, HSE06 single point (10 atoms, 49 k-points): 40 s on 16 vCPUs (Intel Xeon).", "Our DFT code, r²SCAN single point with band energies (10 atoms, 81 k-points, bands at 4 k-points): 9 s on 4 vCPUs (Intel Xeon 6975P-C).", "Our DFT code, r²SCAN DFPT Γ-point phonons, permittivity and Born charges with their ground state (10 atoms, 81 k-points, 392-point k-mesh for the density and further k-points of its own for the field's response): 68 s on 16 vCPUs (AMD EPYC).", "pydefect, finite-size charge corrections, 12 runs: 2 to 3 s each on 4 vCPUs, summing to 30 s.", "Its runs, timed or not, include those on the perfect crystal, and the semilocal search for the defect's structures."]}}